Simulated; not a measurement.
{"formula": "GeO", "space_group": "P2_12_12_1", "property": "refractive index and optical absorption", "method": {"name": "r²SCAN by independent particles, moved to HSE06's gap, without excitons, local fields, phonons or spin–orbit coupling", "program": "dft", "known_error": "In our tests on 54 crystals with direct gaps over 1.2 eV, it missed the refractive index measured below the gap by 3% on average, while Abbe numbers were about a quarter too high, and absorption near the edge was often only half the measured."}, "notes": ["The onsets share the error of HSE06's gap. In our tests on 31 oxides and halides of Zn, Cd, Ga, In, Ge, Sn or Sb, HSE06's gap was nearly always narrower than the measured one, by 0.55 eV on average.", "The remaining notes are on the crystal's structure and ground state.", "The gap in r²SCAN is typically 20 to 30% too narrow, by our tests."], "caution": "The crystal's structure or ground state is in some doubt; see the notes after the results.", "structure": {"cell": {"a": 4.622, "b": 5.033, "c": 10.605}, "sites": [["Ge", "4a", 0.1152, 0.0017, 0.4859], ["Ge", "4a", 0.2163, 0.7164, 0.7533], ["O", "4a", 0.013, 0.5307, 0.1889], ["O", "4a", 0.2127, 0.6589, 0.9364]], "relaxed_in": "r²SCAN", "starting_structure": "a calculated one from the Alexandria database"}, "values": {"refractive_index_at_long_wavelengths": 2.47, "electronic_permittivity": 6.08, "refractive_index_at_589_nm": 2.67, "refractive_index_at_589_nm_by_polarisation": {"along a": 2.5, "along b": 2.92, "along c": 2.61}, "birefringence_at_long_wavelengths": 0.307, "birefringence_at_589_nm": 0.42, "abbe_number": null, "onset_of_direct_absorption_at_1_per_μm_eV": 1.66, "onset_above_band_gap_eV": 0.03, "onset_of_direct_absorption_at_10_per_μm_eV": 3.05, "direct_absorption_at_589_nm_per_μm": 5.1, "efficiency_of_an_ideal_solar_cell_0.5_μm_thick_by_direct_absorption_percent": 28.5}, "measured": ["Measured on GeO (amorphous): refractive index 1.78."], "ground_state": {"method": "r²SCAN", "program": "dft", "energy_above_hull_meV_per_atom": 190, "magnetic_order": "none"}, "notes_on_the_results": {"notes": ["Every transition is moved up by 0.43 eV, which makes the least direct gap 1.66 eV, as in HSE06. The band gap in HSE06 is 1.64 eV, and without phonons nothing is absorbed between the two.", "The transition across r²SCAN's least direct gap, at Γ, is weak: its Kane energy 2|p|²/m is 0.86 eV, as a mean over polarisations (0.00 along a, 2.6 along b and 0.00 along c). The first transition at that point whose mean Kane energy is 1 eV or more lies 0.84 eV higher.", "Some polarisation reaches 1 per μm at 1.66 eV, and at 2.51 eV all of them do, a spread of 0.84 eV. By axis, it is first reached at 2.51 eV along a, 1.66 eV along b and 2.10 eV along c.", "Up to 9 eV, the mean ε₂, smoothed, has a peak of 8.2 at 5.3 eV.", "Light of 589 nm lies above the direct gap, so the index there is the real part of a complex one, which we haven't tested and which can change fast with the wavelength. The mean index doesn't rise from 656 nm to 486, where it is 2.70 and 2.66, so it has no Abbe number.", "Sunlight (AM1.5G) offers 24.5 mA/cm² above the band gap of 1.64 eV, of which a film 500 nm thick on a mirror, with no reflection at its front, absorbs 23.2. With only the radiative loss of a perfect absorber with that gap, a film's efficiency would be 28.5%.", "The remaining notes are on the crystal's structure and ground state.", "Another structure of this formula, one built by analogy with a form of PbO, in space group Pca2_1, whose strongest bonds, judged by their lengths, form layers, lies 47 meV per atom below the crystal."]}, "run_times": {"this_property": ["HSE06 single point with band energies (16 atoms, 64 k-points, bands at 1 k-point): 51 s on 16 vCPUs (AMD EPYC).", "r²SCAN single point with independent-particle optics, 2 runs (16 atoms, 64 k-points): 24 s (1 k-point for the optics, 22 empty bands) and 7.8 min (52 empty bands) on 4 vCPUs (AMD EPYC).", "Together these used 46 vCPU-minutes."]}}